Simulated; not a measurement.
{"formula": "WO3", "space_group": "P2_1/c", "property": "a dopant's or impurity's charge states, levels and formation energy", "of": {"defect": "Br on O's site", "site": ["O", "4e", 0.2482, 0.1853, 0.494]}, "series": ["Guests on O's site in WO3 (P2_1/c)", "Br on O's site in different crystals"], "results": {"r²SCAN": {"method": {"name": "r²SCAN supercell at one k-point, searched from several starting structures in PBEsol, corrected for its size, and set against HSE06's band edges, with the energies of the states that are stable or nearly so from a larger supercell of 160 atoms", "program": "VASP 6.6.1 for the supercells and the alignment of the band edges, and our DFT code for the host's permittivities, gap in HSE06 and competing phases, with our own scripts for the search, the relaxations and the size correction", "known_error": "As it's run here, 16 levels of single donors were 0.12 eV from measured ones on average, or 39% of their mean depth. It gave no value for 4 more, which may be the harder ones. The tests of the method as it's run here weren't blind: the calculation, and our rules for which values count, were refined after results on those cases had been seen, though nothing was fitted to them. With earlier builds and no larger supercell, a blind test missed our pass mark on 20 donors, whose depths were 0.15 eV from measured ones on average (75% of the mean depth). Formation energies were checked only for 8 interstitial 3d metals in Si, and were 0.43 eV (16%) from measured ones on average, and mostly too low.", "formation_energies": "They are VASP's, all lowered by 0.06 eV, which is our DFT code's difference from it on single points at a charge of +1, each with its own elements. That is because VASP's PAW files here are lighter."}, "values": {"host_band_gap_in_HSE06_eV": 3.1, "stable_charges": [5, 3, 1, 0], "further_charges_may_be_stable": true, "transition_levels": [{"charges": "+5/+3", "above_valence_band_eV": 1.13, "below_conduction_band_eV": 1.97}, {"charges": "+3/+1", "above_valence_band_eV": 1.36, "below_conduction_band_eV": 1.74}, {"charges": "+1/0", "rests_on": "a hydrogen-like model with r²SCAN's band mass", "above_valence_band_eV": 3.09, "below_conduction_band_eV": 0.01, "kind": "shallow donor"}], "formation_energy_with_fermi_level_at_valence_band_top_eV": {"+5": -5.5, "+3": -3.23, "+2": -1.41, "+1": -0.51, "0": 2.58}, "formation_energy_with_fermi_level_in_mid_gap_eV": 1.04, "growth_for_these_energies": {"favours_the_defect": "most", "chemical_potentials_from_elements_at_0_K_eV": {"Br": -1.08, "O": -2.3}, "in_equilibrium_with": ["Br₂ gas at 1000 K and 1 bar", "solid W₉O₂₆ (structure by analogy)"]}, "capture_of_a_carrier": {"charge_before": 2, "captures": "hole", "zero_phonon_line_eV": 1.82, "relaxation_energy_eV": null, "mean_phonon_energy_meV": null, "huang_rhys_factor": null, "classical_barrier_to_nonradiative_capture_eV": null, "emission_peak_if_radiative_eV": null, "emission_width_at_300_K_eV": null}}, "bader_charges": {"method": "Bader's partition of r²SCAN's density in our DFT code, on VASP's structures and spins, in units of e. They are usually much smaller than formal charges.", "by_the_cell's_charge": {"+5": {"guest": 1.25, "atom_that_it_replaces": -1.02, "nearest_neighbours": [{"element": "O", "count": 3, "mean_charge": -0.99, "in_the_perfect_crystal": -1.09}]}, "+3": {"guest": 0.41, "atom_that_it_replaces": -1.02, "nearest_neighbours": [{"element": "O", "count": 2, "mean_charge": -1.02, "in_the_perfect_crystal": -1.08}]}, "+1": {"guest": -0.41, "atom_that_it_replaces": -1.02, "nearest_neighbours": [{"element": "W", "count": 2, "mean_charge": 3.07, "in_the_perfect_crystal": 3.18}, {"element": "O", "count": 6, "mean_charge": -1.04, "in_the_perfect_crystal": -1.06}]}}}, "second_code": {"method": "Our DFT code repeated the stable states in r²SCAN as single points on VASP's structures and spins, with its own PAW files and its own energies of the elements. It then searched each for a lower electronic state, with the spin free and the atoms held. The structures, the band edges, any change in a larger supercell and any hydrogen-like estimate are taken from the first calculation, so those aren't checked.", "levels_above_valence_band": {"(+3/+1)": {"VASP_eV": 1.36, "dft_eV": 1.4, "difference_as_percent_of_the_gap": 1.2}}, "formation_energy_from_the_elements_in_mid_gap": {"VASP_eV": 2.33, "dft_eV": 2.26, "difference_as_percent": -2.8}, "search_by_charge": {"+5": "It found no state more than 0.05 eV lower.", "+3": "It found no state more than 0.05 eV lower.", "+1": "It found no state more than 0.05 eV lower."}}}, "HSE06": {"method": {"name": "HSE06 supercell at one k-point, with the atoms relaxed from where r²SCAN left them after a search in PBEsol, and also from where the other hybrid did, and corrected for its size, with r²SCAN's changes of energy in a larger supercell of 160 atoms", "program": "Our DFT code, after the semilocal runs in VASP 6.6.1, with our own scripts for the search, the relaxations and the size correction", "known_error": "As it's run here, 19 levels of single donors were 0.10 eV from measured ones on average, or 32% of their mean depth. It gave no value for 1 more, which may be the harder ones. The tests of the method as it's run here weren't blind: the calculation, and our rules for which values count, were refined after results on those cases had been seen, though nothing was fitted to them. With an earlier build of VASP, no larger supercell and the atoms held, a blind test missed our pass mark on 20 donors, whose depths were 0.13 eV from measured ones on average (59% of the mean depth)."}, "values": {"host_band_gap_eV": 3.17, "stable_charges": null, "transition_levels": [{"charges": "+6/+5", "above_valence_band_eV": null, "below_conduction_band_eV": null}, {"charges": "+5/+3", "above_valence_band_eV": null, "below_conduction_band_eV": null}, {"charges": "+3/+1", "above_valence_band_eV": null, "below_conduction_band_eV": null}, {"charges": "+1/0", "above_valence_band_eV": null, "below_conduction_band_eV": null}]}}, "DD-RSH-CAM": {"method": {"name": "DD-RSH-CAM supercell at one k-point, with the atoms relaxed from where r²SCAN left them after a search in PBEsol, and also from where the other hybrid did, and corrected for its size, with r²SCAN's changes of energy in a larger supercell of 160 atoms", "program": "Our DFT code, after the semilocal runs in VASP 6.6.1, with our own scripts for the search, the relaxations and the size correction", "known_error": "As it's run here, 20 levels of single donors were 0.15 eV from measured ones on average, or 50% of their mean depth, and mostly too deep. The tests of the method as it's run here weren't blind: the calculation, and our rules for which values count, were refined after results on those cases had been seen, though nothing was fitted to them. With an earlier build of VASP, no larger supercell and the atoms held, a blind test missed our pass mark on 17 donors, whose depths were 0.19 eV from measured ones on average (79% of the mean depth)."}, "values": {"stable_charges": null, "transition_levels": null}}}, "formation_energy_from_the_elements_in_mid_gap": {"about": "The guest comes from its element at 0 K, and any atom that it replaces returns to its own, so no compound limits their chemical potentials. The Fermi level is in the middle of HSE06's gap, and each method has its own lowest charge there. The elements have r²SCAN's structures and magnetic orders in each method, but for weak moments and moves worth under 0.05 eV, and any change that r²SCAN found in a larger supercell is added in each. Unless it's noted otherwise, the r²SCAN and rev-vdW-DF2 values are VASP's, shifted by our DFT code's difference from it on single points in r²SCAN. The HSE06 value comes from the same code and supercells as its levels, with no dispersion forces. The rev-vdW-DF2 value comes from single points in VASP on r²SCAN's structures and spins, at each charge within 0.5 eV of the lowest in r²SCAN. HSE06's and rev-vdW-DF2's formation energies haven't been checked against measurements.", "r²SCAN": {"program": "VASP, shifted towards our DFT code", "charge": 1, "energy_eV": 2.26}, "HSE06": {"no_value": "It isn't settled in this method."}, "rev-vdW-DF2": {"program": "VASP, shifted towards our DFT code", "charge": 1, "energy_eV": 2.2}, "agreement": {"on_the_sign": "they agree", "spread_eV": 0.06, "spread_as_percent_of_the_mean_size": 3}}, "explaining_quantities": {"about": "These are for the first supercell, and the charges that came out stable, except those whose energy is only an estimate. Each functional relaxes from the last one's structure, and stops once it's predicted to gain under 8 meV more (16 in r²SCAN, after its first step), so distances may be a few hundredths of an Å off its own minimum, or still the last one's. One k-point can split bonds that should be equal, by as much as 6% for a soft centre in a narrow gap, and so a splitting of that size doesn't show a real distortion. A guest's move off its site may be false too. Orbitals are Kohn–Sham ones at the supercell's one k-point, which misses the band edges, and count from that functional's own valence-band top with no correction for the cell's charge, so they aren't transition levels. The nearest atoms needn't all be bonded.", "host_band_edges_on_r²SCAN's_structure_with_the_mean_potentials_aligned": {"r²SCAN": {"valence_band_top_eV": 0.0, "conduction_band_bottom_eV": 2.1}, "HSE06": {"valence_band_top_eV": -0.67, "conduction_band_bottom_eV": 2.43}}, "host_static_permittivity_in_r²SCAN_principal_values": [10.3, 37.6, 60.6], "r²SCAN": {"moments_and_shares": "within VASP's atomic spheres", "nearest_atoms_of_the_replaced_atom_Å": {"W": [2.18]}, "by_charge": {"+5": {"nearest_atoms_Å": {"O": [1.87, 2.16]}, "guest_off_its_site_Å": 1.77, "largest_move_of_a_host_atom_Å": 0.76, "the_cell's_moment_μB": 0, "highest_filled_orbital": {"eV": 0.23, "percent_on_the_guest": 0}, "lowest_empty_orbital": {"eV": 2.4, "percent_on_the_guest": 0}}, "+3": {"nearest_atoms_Å": {"O": [2.08]}, "guest_off_its_site_Å": 1.21, "largest_move_of_a_host_atom_Å": 0.58, "the_cell's_moment_μB": 0, "highest_filled_orbital": {"eV": 0.19, "percent_on_the_guest": 25}, "lowest_empty_orbital": {"eV": 2.51, "percent_on_the_guest": 0}}, "+1": {"nearest_atoms_Å": {"W": [2.47, 2.63], "O": [2.78, 2.78, 2.82, 2.87, 2.88, 2.89]}, "guest_off_its_site_Å": 0.76, "largest_move_of_a_host_atom_Å": 0.55, "the_cell's_moment_μB": 0, "highest_filled_orbital": {"eV": 0.52, "percent_on_the_guest": 56}, "lowest_empty_orbital": {"eV": 2.58, "percent_on_the_guest": 1}}}}, "HSE06": {"moments_and_shares": "Hirshfeld's and Voronoi's, in our DFT code", "nearest_atoms_of_the_replaced_atom_Å": {"W": [1.74]}, "by_charge": {"+6": {"is_settled": false, "nearest_atoms_Å": {"O": [1.74, 1.75, 2.06]}, "guest_off_its_site_Å": 2.29, "largest_move_of_a_host_atom_Å": 0.81, "the_cell's_moment_μB": 1, "moment_on_the_guest_μB": 0.43, "highest_filled_orbital": {"eV": 0.29, "percent_on_the_guest": 0}, "lowest_empty_orbital": {"eV": 1.71, "percent_on_the_guest": 40}}, "+5": {"is_settled": false, "nearest_atoms_Å": {"O": [1.77]}, "guest_off_its_site_Å": 1.77, "largest_move_of_a_host_atom_Å": 0.79, "the_cell's_moment_μB": 0, "highest_filled_orbital": {"eV": 0.22, "percent_on_the_guest": 0}, "lowest_empty_orbital": {"eV": 3.54, "percent_on_the_guest": 0}}, "+3": {"is_settled": false, "nearest_atoms_Å": {"O": [2.04]}, "guest_off_its_site_Å": 1.25, "largest_move_of_a_host_atom_Å": 0.58, "the_cell's_moment_μB": 0, "highest_filled_orbital": {"eV": 0.18, "percent_on_the_guest": 36}, "lowest_empty_orbital": {"eV": 3.55, "percent_on_the_guest": 0}}, "+1": {"is_settled": false, "nearest_atoms_Å": {"W": [2.47, 2.62], "O": [2.77, 2.78, 2.81, 2.86, 2.88, 2.89]}, "guest_off_its_site_Å": 0.77, "largest_move_of_a_host_atom_Å": 0.56, "the_cell's_moment_μB": 0, "highest_filled_orbital": {"eV": 0.66, "percent_on_the_guest": 60}, "lowest_empty_orbital": {"eV": 3.64, "percent_on_the_guest": 1}}}}, "DD-RSH-CAM": {"moments_and_shares": "Hirshfeld's and Voronoi's, in our DFT code", "by_charge": {"+6": {"is_settled": false, "nearest_atoms_Å": {"O": [1.7, 1.72, 2.1]}, "guest_off_its_site_Å": 2.24, "largest_move_of_a_host_atom_Å": 0.8, "the_cell's_moment_μB": 1, "moment_on_the_guest_μB": 0.4, "highest_filled_orbital": {"eV": 0.16, "percent_on_the_guest": 0}, "lowest_empty_orbital": {"eV": 2.85, "percent_on_the_guest": 39}}, "+5": {"is_settled": false, "nearest_atoms_Å": {"O": [1.74]}, "guest_off_its_site_Å": 1.75, "largest_move_of_a_host_atom_Å": 0.78, "the_cell's_moment_μB": 0, "highest_filled_orbital": {"eV": 0.13, "percent_on_the_guest": 0}, "lowest_empty_orbital": {"eV": 4.33, "percent_on_the_guest": 0}}, "+1": {"is_settled": false, "nearest_atoms_Å": {"W": [2.47, 2.62], "O": [2.73, 2.77, 2.8, 2.82, 2.9, 2.9]}, "guest_off_its_site_Å": 0.82, "largest_move_of_a_host_atom_Å": 0.57, "the_cell's_moment_μB": 0, "highest_filled_orbital": {"eV": 0.8, "percent_on_the_guest": 64}, "lowest_empty_orbital": {"eV": 4.41, "percent_on_the_guest": 1}}, "0": {"is_settled": false, "nearest_atoms_Å": {"W": [2.5, 2.58], "O": [2.76, 2.79, 2.81, 2.82, 2.88, 2.89, 3.1, 3.11]}, "guest_off_its_site_Å": 0.8, "largest_move_of_a_host_atom_Å": 0.63, "the_cell's_moment_μB": 1, "moment_on_the_guest_μB": 0.0, "highest_filled_orbital": {"eV": 2.97, "percent_on_the_guest": 0}, "lowest_empty_orbital": {"eV": 4.23, "percent_on_the_guest": 0}}}}}, "structure": {"host": {"relaxed_in": "r²SCAN", "relaxed_by": "our DFT code", "cell": {"a": 5.285, "b": 5.195, "c": 7.74, "beta": 91.36}, "sites": [["W", "4e", 0.2458, 0.2352, 0.2141], ["O", "4e", 0.0393, 0.5369, 0.2825], ["O", "4e", 0.2482, 0.1853, 0.494], ["O", "4e", 0.469, 0.5314, 0.7175]], "starting_structure": "a calculated one from the Materials Project"}, "defect_in_r²SCAN": {"supercell_vectors_Å": [[0.0, -10.39, 0.0], [10.571, 0.0, 0.012], [5.093, -5.195, 7.743]], "the_16_nearest_atoms_from_the_guest_by_charge_Å": {"+5": [["O", 0.66, 1.31, -1.12], ["O", 0.21, 0.96, 1.59], ["O", 0.27, -1.01, -1.89], ["O", -0.78, -2.27, 0.12], ["O", 0.6, -1.47, 2.35], ["O", -2.03, 1.11, -1.74], ["W", 1.86, -0.04, -2.26], ["W", 1.86, 0.04, 2.47], ["O", -1.12, 2.91, 0.09], ["W", -1.06, 2.66, -1.64], ["O", -2.13, -1.25, 2.21], ["O", -2.41, 1.39, 1.82], ["W", -0.83, -2.82, -1.6], ["O", -2.32, -1.56, -2.08], ["O", -3.52, -0.32, 0.01], ["W", -0.89, -2.57, 2.3]], "+3": [["O", -1.0, 0.01, 1.79], ["O", 1.04, 0.13, -1.79], ["W", -0.04, 1.72, 2.12], ["O", -2.72, -0.71, -0.16], ["O", 2.73, -0.79, 0.04], ["W", -0.08, 1.53, -2.41], ["O", 1.55, 0.42, 2.39], ["O", -1.52, 0.48, -2.5], ["O", -1.08, -2.11, -1.88], ["O", 1.2, -2.19, 1.74], ["O", -1.51, -2.52, 1.48], ["O", -1.53, 2.6, 1.67], ["O", -0.99, 2.93, -1.55], ["O", 1.13, 2.92, 1.49], ["O", 1.58, -2.48, -1.84], ["W", -2.72, -1.11, -1.87]], "+1": [["W", -0.11, 1.3, 2.09], ["W", 0.01, 0.92, -2.46], ["O", 1.45, -0.03, 2.37], ["O", -1.25, -0.39, 2.46], ["O", 1.23, -0.4, -2.51], ["O", 2.62, -1.16, -0.08], ["O", -2.64, -1.15, -0.07], ["O", -1.5, -0.05, -2.47], ["O", 1.47, 2.12, -1.73], ["O", -1.63, 2.14, 1.64], ["O", -1.03, 2.48, -1.73], ["O", 1.03, 2.57, 1.62], ["O", 1.09, -2.6, 1.61], ["O", -1.11, -2.58, -1.88], ["W", -2.78, -1.53, -1.78], ["W", 2.73, -1.63, -1.77]]}}}, "notes": {"on all the methods": ["Charges from +7 to −1 were calculated, in a supercell of 64 atoms whose images lie 10.4 Å apart. There, at one mean-value k-point, away from Γ, VASP relaxed 241 defect structures with PBEsol, and then, with r²SCAN, the best at each charge that the defect held. A relaxation stops, often at its first step in the second functional, once it is predicted to gain under 4 meV more in the first or 8 meV in the second (16 after its first step), and that gain is counted. One that runs out of steps may have up to 50 meV left. The size correction (after Kumagai and Oba) uses a static permittivity of 10 to 61 by axis. Of the structures in PBEsol, 60 began from random distortions on the reported site, at charges of +6, +5, +3, +2 and +1, and eight of these came to no usable end. Where PBEsol left other forms near the best there, the lowest few were relaxed in r²SCAN too. Last, four in PBEsol began from the best structure of a nearby charge. That stage, with its finds carried to nearby charges, lowered the first supercell's own state by 0.08 eV at +5. Since the first supercell's size can decide between close structures, ten more of them, at charges of +6, +5, +3 and +2, were relaxed in r²SCAN in a larger one too. So were two that came of relaxing a winner's structure at a nearby charge in the first supercell, at a charge of +5. For the charge +6 such a structure lies 0.19 eV (6% of HSE06's gap) below the earlier choice there, and 0.33 eV above it in the first supercell. It takes that one's place in both cells. For the charge +3 such a structure lies 0.32 eV (10% of HSE06's gap) below the earlier choice there, and 0.26 eV above it in the first supercell. It takes that one's place in both cells. A structure that was replaced didn't go on to the hybrids, in which it could be the lower. Each of three sites of O had its own search through the charges. The numbers here are for the site O2, on which the defect costs least in r²SCAN, to within 0.05 eV, at a charge of +1.", "An element's sites are numbered in the order in which the structure lists them.", "Every value leaves out spin–orbit coupling, which in r²SCAN narrows the host's gap by 0.05 eV (2%).", "The host was relaxed with its symmetry kept. On a coarser k-mesh that both codes took, VASP's gap with the supercell's PAW files differs from our DFT code's in HSE06 by −0.182 eV (−5.9%), and in DD-RSH-CAM by −0.275 eV (−7.0%). The conduction-band bottom is set by our DFT code's gap, so depths below it from VASP's cells would change by as much against VASP's own.", "DD-RSH-CAM's share of exact exchange comes from the electronic permittivity in r²SCAN, and wasn't made self-consistent. Fitted to the screening in the random-phase approximation on r²SCAN's bands, its inverse range is 1.33 Å⁻¹.", "The search can still miss a lower structure. In 91 settled defects of a random sample, twelve further random starting structures at each charge that they held lowered the least energy at some Fermi level by over 0.1 eV in 11, in r²SCAN's first supercell. The median of those falls was 0.4 eV (17% of the gap), and the largest 1.9 eV. Counting unstable charges too, 27 of 424 states fell by over 0.1 eV. This record's values include no such further random structures.", "At a charge of +5, the stage with random starts replaced the search's earlier state, for a gain of under 0.5 eV. That earlier state may not have gone on to any larger supercell or hybrid, where it could be the lower. ", "To scale any error here, 0.1 eV is 3.2% of this crystal's gap in HSE06. The tests and other runs of ours that the methods' notes cite mostly used earlier builds of the programs."], "on r²SCAN": ["Aligned by the mean electrostatic potential, HSE06's valence-band top lies 0.67 eV below r²SCAN's, and its conduction-band bottom 0.33 eV above r²SCAN's, whose gap is 2.10 eV with the supercell's settings. Unless it is said below, a deep level stays put while those edges move, so its depth changes by that edge's shift.", "With r²SCAN, VASP also relaxed the states that are stable or nearly so in a larger supercell, of 160 atoms whose images lie 13.9 Å apart, and corrected them likewise. That changed their energies by +0.78 eV at +6, +0.71 eV at +5, +0.42 eV at +3, +0.59 eV at +2 and +0.29 eV at +1. The results include those changes, while the structures and the relaxation that follows a capture are the first cell's. Any other charge takes the change of the nearest one that was repeated, or of that one's earlier structure where the larger cell chose another. Counting from the valence-band top, and with the structures that the larger cell chose, the first cell alone gave (+5/+3) unsettled at 1.28 eV; (+3/+1) at 1.42 eV; (+1/0) shallow, about 0.013 eV from the conduction-band bottom by a hydrogen-like model. A still larger cell might move the formation energy by up to as much again, either way.", "The level (+5/+3) is where those two charges cross, but the charge +4 may be stable between them, since its electron might trap itself in so polar a crystal, and no distortion that would trap it was calculated. The charge of +3 may not be stable at all, since the state at a charge of +4 may lie lower. The level (+3/+1) takes more than one electron at once (negative U), and there the charge +2 lies 0.46 eV higher. The level (+1/0) is shallow: no deeper state of its electron was found by a search that began in PBEsol, and a hydrogen-like model with a calculated band mass of 0.77 free-electron masses binds it by roughly 0.013 eV.", "At a charge of +1, it has 2 W at 2.47 to 2.63 Å and 6 O at 2.78 to 2.89 Å, where O had 2 W at 1.75 to 2.18 Å and 4 O at 2.71 to 2.78 Å, and lies 0.8 Å off the site. At a charge of +3, it has 2 O at 2.06 Å, where O had 1 W at 1.75 Å (of which 1 W is now 2.73 Å away), and lies 1.2 Å off the site.", "At a charge of +2 the defect can capture a hole from the valence-band top, which frees 1.82 eV. The atoms then move, by 9.0 amu^½ Å in mass-weighted distance. Any error in HSE06's gap passes into these energies. This capture is at the level (+3/+2), 1.82 eV above the valence-band top and 1.28 eV below the conduction-band bottom. That isn't among the levels above, since the state at a charge of +2 misses being stable by 0.46 eV where it comes nearest. In that state, with one unpaired electron and 52% of the atoms' spin on one Br, it has 6 O at 2.60 to 2.87 Å and 2 W at 2.63 to 2.72 Å, where O had 2 W at 1.75 to 2.18 Å and 4 O at 2.71 to 2.78 Å, and lies 0.9 Å off the site. With the atoms held, the captured hole's level lies near its band as the supercell's own run has that, which needn't be at the edge from which these energies count. So it may be mixed with that band's states, which would weaken the forces, and the relaxation energy, the phonons' energy, the Huang–Rhys factor, the barrier and any emission aren't settled. The hole is taken from its band's edge, though by this method it first traps itself in this crystal, by 0.39 eV, which would lower the zero-phonon line by as much. In our tests of an earlier version of this method in GaN, emission peaks were 0.15 to 0.9 eV too low, or 4 to 26% of its gap.", "At a charge of +7 at least one starting structure didn't settle, or moved atoms too far out for this cell, and is left out. At a charge of +6 the search's last stage found a form 0.3 eV lower in PBEsol. It isn't counted, since it moved atoms too far out for this cell, may have distorted the crystal as a whole, or didn't settle in r²SCAN, so such a state isn't ruled out, and the energy and levels at that charge may be off by as much. At a charge of +5 the correction for the cell's size is 0.8 eV. It takes the charge as a point, and hasn't been tested here at so high a charge, so what rests on that state is less sure than usual. At a charge of −1 the extra electrons spread widely from each of the search's usual starting structures that settled in PBEsol, whose conduction band lies too low. So four distorted starting structures were relaxed again at a k-point where that band lies 0.32 eV higher. None gave a settled structure with those electrons localised in the gap. A DX centre isn't ruled out.", "The levels on the other sites are only for information, and are from r²SCAN's energies in the first supercell, counted from HSE06's valence-band top. On O1 it costs 0.46 eV more in mid-gap, and has (+5/+3) at 1.12 eV; (+3/+1) at 1.42 eV; (+1/0) shallow, about 0.013 eV from the conduction-band bottom by a hydrogen-like model. On O3 it costs 0.46 eV more in mid-gap, and has (+5/+1) at 1.30 eV; (+1/0) shallow, about 0.013 eV from the conduction-band bottom by a hydrogen-like model.", "These further numbers aren't settled. With a calculated band mass of 0.77 free-electron masses, a hydrogen-like model would bind the electron at a charge of +4 by roughly 0.32 eV, though it doesn't hold for so tight an orbit.", "These numbers aren't settled, and are only for information. With the Fermi level at the valence-band top, the formation energy came out at −5.34 eV at a charge of +6.", "Br₂ and O₂ are taken as no richer than at 1000 K and 1 bar, and all else is at 0 K. With the Fermi level less than 1.10 eV above the valence-band top its energy is below zero, so it would form until it had pushed the Fermi level back.", "In such a compound of W, HSE06's gap may be too wide as well as too narrow, and the levels' depths err with it. The edges' error also passes into the formation energies of charged states, and of those with a shallow or localised carrier.", "The chemical potentials rest on energies at 0 K in r²SCAN, by our DFT code, of the elements, the host and any competing phases, each relaxed within its symmetry and searched for lower magnetic states in small cells. Those phases were picked from lists of known and predicted crystals by earlier calculations and learned potentials' estimates, so one may have been missed. Unmeasured cells that seem to be only the host with a little of the guest weren't counted.", "The potentials depend on a compound of which our lists have no measured structure. If it isn't really so stable, the defect would usually cost less.", "Only the nearest neighbours are listed, so longer bonds may be left out."], "on HSE06": ["Our DFT code then relaxed the perfect cell and seven of the defect's structures in HSE06, on the same lattice. The perfect cell's atoms moved by up to 0.07 Å, which gained 0.30 eV, and the defect's structures were given the same moves beforehand. The valence-band top and the gap of 3.17 eV are HSE06's by our DFT code for the crystal's own cell, whose atoms were relaxed likewise, but on a k-mesh and with its symmetry kept. That widened the gap by 0.06 eV.", "This hybrid lacks a form that a semilocal search found. At a charge of +6 a lower form was found that couldn't be counted, so its energy and levels aren't settled.", "At each structure's end our DFT code searched for a lower electronic state, with the net spin free. The atoms were held in that search, so it can miss a state that is lower only once they have moved. For the states that count it found none more than 0.03 eV lower.", "At a charge of +6 the defect was also relaxed from the structure and spin that it has in DD-RSH-CAM, which gave no clearly lower state that it holds tightly.", "With r²SCAN, VASP also relaxed the states that are stable or nearly so in a larger supercell, of 160 atoms whose images lie 13.9 Å apart, and corrected them likewise. That changed their energies by +0.78 eV at +6, +0.71 eV at +5, +0.42 eV at +3, +0.59 eV at +2 and +0.29 eV at +1. HSE06 wasn't run in that cell, and its energies at those charges are given the same changes. Any other charge takes the change of the nearest one that was repeated, or of that one's earlier structure where the larger cell chose another.", "As the Fermi level rises through the gap, the defect's charge seems to go from +6 to +5, then +3, then +1, then 0. (+6/+5) isn't settled, and came out 0.54 eV above the valence-band top and 2.63 eV below the conduction-band bottom. (+5/+3) isn't settled: at a charge of +4, its electron might trap itself in so polar a crystal, and no distortion that would trap it was calculated. Whatever that state's energy, the charges +5 and +3 cross 1.29 eV above the valence-band top and 1.88 eV below the conduction-band bottom. The charge of +3 may not be stable at all, since the state at a charge of +4 may lie lower. (+3/+1) isn't settled, and came out 1.38 eV above the valence-band top and 1.79 eV below the conduction-band bottom. It takes more than one electron at once (negative U), and there the charge +2 lies 0.56 eV higher. (+1/0) is shallow: no deeper state of its electron was found, and a hydrogen-like model with a calculated band mass of 0.77 free-electron masses binds it by roughly 0.013 eV. No negative state was found to be stable in the gap.", "Counting from the valence-band top, the study from r²SCAN's energies, in HSE06's gap of 3.10 eV on r²SCAN's structure, has (+5/+3) unsettled at 1.13 eV; (+3/+1) at 1.36 eV; (+1/0) shallow, about 0.013 eV from the conduction-band bottom by a hydrogen-like model.", "At a charge of +1, it has 2 W at 2.47 to 2.62 Å and 6 O at 2.77 to 2.89 Å, where O had 2 W at 1.74 to 2.18 Å and 4 O at 2.70 to 2.76 Å, and lies 0.8 Å off the site. At a charge of +3, it has 2 O at 2.03 Å, where O had 1 W at 1.74 Å (of which 1 W is now 2.72 Å away), and lies 1.2 Å off the site. At a charge of +6, with one unpaired electron and 64% of the atoms' spin on one Br and one O, it has 3 O at 1.74 to 2.06 Å, where O had 1 W at 1.74 Å (of which 1 W is now 3.24 Å away), and lies 2.3 Å off the site, and one W atom has moved 0.8 Å away from the defect's site.", "The defect's own relaxation in HSE06 gained 0.58 eV at +6, 0.22 eV at +5, 0.07 eV at +3, 0.08 eV at +2, 0.05 eV at +1 and 0.21 eV at 0.", "The following capture's numbers are only for information, and aren't settled, since its level isn't. At a charge of +6 the defect can capture an electron from the conduction-band bottom, which frees 2.63 eV. An atom moves by 1.5 Å or more, even to the nearest copy of the final structure. Any error in HSE06's gap passes into these energies. So this capture's relaxation may include a step from one well to another, which one pair of parabolas doesn't describe, and no phonon energy, Huang–Rhys factor, barrier or width is given.", "At a charge of +7 at least one starting structure didn't settle, or moved atoms too far out for this cell, and is left out. At a charge of +6 the search's last stage found a form 0.3 eV lower in PBEsol. It isn't counted, since it moved atoms too far out for this cell, may have distorted the crystal as a whole, or didn't settle in r²SCAN, so such a state isn't ruled out, and the energy and levels at that charge may be off by as much. At a charge of +6 the correction for the cell's size is −0.5 eV. It takes the charge as a point, and hasn't been tested here at so high a charge, so what rests on that state is less sure than usual. At a charge of −1 the extra electrons spread widely from each of the search's usual starting structures that settled in PBEsol, whose conduction band lies too low. So four distorted starting structures were relaxed again at a k-point where that band lies 0.32 eV higher. None gave a settled structure with those electrons localised in the gap. A DX centre isn't ruled out.", "The levels on the other sites are only for information, and are from r²SCAN's energies in the first supercell, counted from HSE06's valence-band top. On O1 it costs 0.46 eV more in mid-gap, and has (+5/+3) at 1.12 eV; (+3/+1) at 1.42 eV; (+1/0) shallow, about 0.013 eV from the conduction-band bottom by a hydrogen-like model. On O3 it costs 0.46 eV more in mid-gap, and has (+5/+1) at 1.30 eV; (+1/0) shallow, about 0.013 eV from the conduction-band bottom by a hydrogen-like model.", "In such a compound of W, HSE06's gap may be too wide as well as too narrow, and the levels' depths err with it.", "At a charge of +6 it has moved so far that it is really an interstitial beside a vacancy.", "Only the nearest neighbours are listed, so longer bonds may be left out."], "on DD-RSH-CAM": ["Our DFT code then relaxed the perfect cell and seven of the defect's structures in DD-RSH-CAM, on the same lattice. The perfect cell's atoms moved by up to 0.16 Å, which gained 1.24 eV, and the defect's structures were given the same moves beforehand. The valence-band top and the gap of 3.86 eV are DD-RSH-CAM's by our DFT code for the crystal's own cell, whose atoms were relaxed likewise, but on a k-mesh and with its symmetry kept. That narrowed the gap by 0.04 eV. DD-RSH-CAM's share of exact exchange falls from 100% at short range to 19% at long range, which is the inverse of the crystal's electronic permittivity, and is half way between at 0.4 Å. Where a band edge is made of d levels whose shell isn't full, DD-RSH-CAM's gap can be far too wide: by 1 to 3 eV in the monoxides from MnO to NiO (Liu et al., 2020, J. Phys.: Condens. Matter 32, 015502). In our tests it is 0.7 eV too wide in TiO₂, whose shell is empty, and in LiCoO₂, whose cobalt has no moment, it is 6.5 eV where HSE06 gives 4.2.", "At each structure's end our DFT code searched for a lower electronic state, with the net spin free. The atoms were held in that search, so it can miss a state that is lower only once they have moved. For the states that count it found none more than 0.03 eV lower.", "At a charge of +6 the defect was also relaxed from the structure and spin that it has in HSE06, which gave no clearly lower state that it holds tightly.", "With r²SCAN, VASP also relaxed the states that are stable or nearly so in a larger supercell, of 160 atoms whose images lie 13.9 Å apart, and corrected them likewise. That changed their energies by +0.78 eV at +6, +0.71 eV at +5, +0.42 eV at +3, +0.59 eV at +2 and +0.29 eV at +1. DD-RSH-CAM wasn't run in that cell, and its energies at those charges are given the same changes. Any other charge takes the change of the nearest one that was repeated, or of that one's earlier structure where the larger cell chose another.", "Its levels in DD-RSH-CAM aren't settled, since at a charge of 0 a carrier has a wide orbital, which in so small a cell gains up to 0.4 eV too much by exchange with itself.", "Counting from the valence-band top, the study from r²SCAN's energies, in HSE06's gap of 3.1 eV, has (+5/+3) unsettled at 1.13 eV; (+3/+1) at 1.36 eV; (+1/0) shallow, about 0.013 eV from the conduction-band bottom by a hydrogen-like model. That puts (+3/+1) 1.75 eV below HSE06's conduction-band bottom.", "These further numbers aren't settled. By DD-RSH-CAM's own states, at +6, +5, +3, +2, +1 and 0, (+6/+5) lies 1.05 eV above the valence-band top, (+5/+1) lies 1.90 eV above the valence-band top and (+1/0) lies 0.23 eV below the conduction-band bottom. The energy of so spread an electron depends on the cell. At its one k-point, the perfect crystal's lowest empty level lies 0.45 eV above the conduction-band bottom, and the electron gains up to 0.35 eV by exchange with itself."]}, "run_times": ["HSE06 single point, with a search for lower states, in our DFT code, 2 runs (64 atoms): 87 to 390 s each on 8 vCPUs (AMD EPYC).", "HSE06 relaxation, with a search for lower states, in our DFT code, 9 runs (64 atoms): 168 to 1,666 s each on 8 vCPUs (AMD EPYC, Intel Xeon).", "HSE06 band edges of the host in our DFT code (16 atoms): 20 s on 16 vCPUs (AMD EPYC).", "HSE06 relaxation of the host's own cell in our DFT code (16 atoms): 77 s on 8 vCPUs (AMD EPYC).", "HSE06 band edges of the host in our DFT code (16 atoms): 58 s on 8 vCPUs (Intel Xeon).", "DD-RSH-CAM single point, with a search for lower states, in our DFT code (64 atoms): 540 s on 8 vCPUs (AMD EPYC).", "DD-RSH-CAM relaxation, with a search for lower states, in our DFT code, 9 runs (64 atoms): 377 to 3,116 s each on 8 vCPUs (AMD EPYC, Intel Xeon).", "DD-RSH-CAM band edges of the host in our DFT code (16 atoms): 30 s on 16 vCPUs (AMD EPYC).", "DD-RSH-CAM relaxation of the host's own cell in our DFT code (16 atoms): 395 s on 8 vCPUs (Intel Xeon).", "DD-RSH-CAM band edges of the host in our DFT code (16 atoms): 154 s on 8 vCPUs (Intel Xeon).", "HSE06 single point of a reference in our DFT code, 2 runs (2 to 4 atoms): 10 to 15 s each on 8 vCPUs (AMD EPYC).", "r²SCAN single point, with a search for lower states, in our DFT code, 4 runs (64 atoms): 42 to 75 s each on 8 vCPUs (AMD EPYC, Intel Xeon).", "r²SCAN single point of a reference in our DFT code, 2 runs (2 to 4 atoms): 4 to 9 s each on 8 vCPUs (AMD EPYC, Intel Xeon)."]}